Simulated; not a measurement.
{"formula": "InBr3", "space_group": "R-3", "property": "point defect", "of": {"defect": "F on Br's site"}, "method": {"name": "r²SCAN+rVV10 supercell at one k-point, searched from several starting structures in PBEsol, corrected for its size, and set against HSE06's band edges", "program": "VASP 6.6.1, with our DFT code for the band edges and the permittivity, and pydefect 0.10.1 for the correction"}, "notes": ["Charges from +2 to −2 were calculated, in a supercell of 48 atoms whose images lie 12.0 Å apart. There, at one mean-value k-point, away from Γ, VASP relaxed 17 defect structures with PBEsol, and then, with r²SCAN+rVV10, the best at each charge that the defect held. A relaxation stops, often at its first step in the second functional, once it is predicted to gain under 4 meV more in the first or 8 meV in the second, and that gain is counted. One that runs out of steps may have up to 50 meV left. The size correction (after Kumagai and Oba) uses a static permittivity of 4.3 to 8.5 by axis.", "Br₂ and F₂ are taken as no richer than at 1000 K and 1 bar, and all else is at 0 K.", "The remaining notes are on the crystal's structure and ground state.", "The gap of a halide in r²SCAN+rVV10 is typically 25 to 35% too narrow, by our tests."], "caution": "Some of these results are doubtful; see the notes after them.", "structure": {"cell": {"a": 6.721, "c": 18.9}, "sites": [["In", "6c", 0, 0, 0.1662], ["Br", "18f", 0.0011, 0.3467, 0.418]], "relaxed_in": "r²SCAN+rVV10", "starting_structure": "a calculated one from the Open Quantum Materials Database"}, "values": {"host_band_gap_eV": 3.81, "stable_charges": [0], "further_charges_may_be_stable": true, "transition_levels": [], "formation_energy_with_fermi_level_at_valence_band_top_eV": {"0": 0.27}, "formation_energy_with_fermi_level_in_mid_gap_eV": 0.27, "growth_for_these_energies": {"favours_the_defect": "most", "chemical_potentials_from_elements_at_0_K_eV": {"F": -3.7, "Br": -1.27}, "in_equilibrium_with": ["solid InF₃ from the Materials Project"]}}, "ground_state": {"method": "r²SCAN+rVV10", "program": "our DFT code", "energy_above_hull_meV_per_atom": 0, "magnetic_order": "none"}, "notes_on_the_results": {"notes": ["Aligned by the mean electrostatic potential, HSE06's valence-band top lies 0.45 eV below r²SCAN+rVV10's, and its conduction-band bottom 0.19 eV above r²SCAN+rVV10's, whose gap is 3.17 eV with the supercell's settings. Unless it is said below, a deep level stays put while those edges move, so its depth changes by that edge's shift.", "The charges' crossing (+2/0) lies 0.36 eV above the valence-band top.", "At a charge of 0, it has 2 In at 2.17 Å, where Br had 2 In at 2.69 Å, and lies 0.8 Å off the site. At a charge of +2, it has 2 In at 2.19 to 2.23 Å and 1 Br at 2.52 Å, where Br had 2 In at 2.69 Å, and lies 2.5 Å off the site, and one Br atom has moved 1.3 Å away from the defect's site, and two Br have formed a bond of 2.33 Å. At a charge of −2, it has 2 In at 2.16 Å, where Br had 2 In at 2.69 Å, and lies 0.8 Å off the site. At a charge of +1 the defect has the localised hole. It is shared by two Br, which close from 3.87 to 3.06 Å and hold 48% and 46% of its orbital.", "The following capture's numbers are only for information, and aren't settled, since the energy of one of its two charges isn't. At a charge of +1 the defect can capture an electron from the conduction-band bottom, which frees 3.17 eV. The atoms then move, by 8.4 amu^½ Å in mass-weighted distance, and give 1.21 eV to phonons, so the emission peaks at 1.97 eV. Of that relaxation, 0.18 eV is the correction for the cell's size, mostly for the ions' polarisation beyond it. The motion and its forces are only those within the cell. By the forces that set off that motion, the phonons' mean energy is 17 meV, and so the Huang–Rhys factor is 72. That makes the band 0.34 eV wide at half its height in the cold, and 0.60 eV at 300 K. The two states' parabolas cross 0.80 eV up, which is the classical barrier to capture without light. Any error in HSE06's gap passes into these energies.", "At a charge of −2, but for the move of the conduction-band bottom to HSE06's, electrons are bound hardly more deeply than in the perfect crystal, if at all, and may lie on the host. So that charge isn't counted. A hole traps itself beside it by 0.63 eV, and in the perfect crystal by 0.57 eV, so the defect hardly binds it, and the energy and levels at a charge of +1 aren't counted. Whether a charge more positive than 0 is stable isn't known, since that turns on an energy that this method can't give. Whether a charge more negative than 0 is stable isn't known, since that turns on an energy that this method can't give.", "These numbers aren't settled, and are only for information. With the Fermi level at the valence-band top, the formation energy came out at −0.45 eV at a charge of +2, −0.36 eV at +1, 3.97 eV at −1 and 7.49 eV at −2. A localised carrier's energy is from an orbital of the distorted cell without it, and moves with its band edge from r²SCAN to HSE06. Counted from the valence-band top, the runs put the level (+2/+1) at 0.08 eV, the level (+1/0) at 0.63 eV and the level (0/−2) at 3.61 eV.", "At a charge of +2 it has moved so far that it is really an interstitial beside a vacancy. An electron that might trap itself beside it wasn't sought. Only the nearest neighbours are listed, so longer bonds may be left out. HSE06 often makes so wide a gap too narrow, by a few tenths of an eV or, in the widest, by over 2 eV, so levels may lie further from one edge or both than is given, and one just inside the true gap may be missed. The edges' error also passes into the formation energies of charged states, and of those with a shallow or localised carrier."], "on_the_method": {"known_error": "This sort of defect wasn't checked systematically, but donors' levels deeper than 0.1 eV were 0.4 eV from measured ones on average, and anion vacancies' 0.6 eV; formation energies were 0.5 eV off for Schottky and Frenkel pairs, nearly all in halides, and a like calculation of neutral oxygen vacancies was 0.8 eV off."}}, "run_times": {"this_property": ["Our DFT code, r²SCAN single point, 2 runs (8 atoms): 6 s (50 k-points) and 9 s (196 k-points) on 4 vCPUs (Intel Xeon).", "Our DFT code, r²SCAN single point with band energies, 4 runs (8 atoms): from 6 s (50 k-points, bands at 18 k-points) to 8 s (50 k-points, bands at 41 k-points) on 4 vCPUs (Intel Xeon), summing to 27 s.", "Our DFT code, HSE06 single point with band energies (8 atoms, 25 k-points, bands at 5 k-points): 52 s on 16 vCPUs (Intel Xeon).", "Our DFT code, r²SCAN DFPT Γ-point phonons, permittivity and Born charges with their ground state (8 atoms, 50 k-points, further k-points of its own for the field's response): 34 s on 16 vCPUs (Intel Xeon).", "pydefect, finite-size charge corrections, 24 runs: 2 to 4 s each on 4 vCPUs, summing to 58 s.", "Its runs, timed or not, include those on the perfect crystal, and any on an element, but not those behind its hull of competing phases."]}}